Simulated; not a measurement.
{"formula": "RbTl2Sn2Cl7", "space_group": "Imm2", "property": "electric field gradients and quadrupole couplings", "method": {"name": "r²SCAN+rVV10", "program": "dft", "known_error": "In our tests on 74 crystals, 83 quadrupole couplings of various elements lay typically 10% from the measured ones, and within 25% four times in five, though small ones can be far off."}, "notes": ["The gradients are for atoms at rest. Vzz is the tensor's principal value of largest size. A coupling is the size of eQVzz/h, for the isotope's tabulated quadrupole moment Q (Stone, IAEA, INDC(NDS)-0833, 2021). A site's number counts its element's sites in the structure's order.", "Spin–orbit coupling is left out, which can move the gradients at and beside Tl and Sn. In our tests it moved some heavy elements' by next to nothing, and Bi's in Bi₂Se₃ by over half.", "We haven't compared a gradient at Tl with measurement, so the known error doesn't cover it.", "The remaining notes are on the crystal's structure and ground state.", "Without spin–orbit coupling, the gap in r²SCAN+rVV10 of a halide of Tl or Pb is typically about 10% too narrow.", "With spin–orbit coupling a gap in r²SCAN+rVV10 is usually too narrow, so it needn't be nearer the real one than the gap without."], "caution": "Some of these results are doubtful; see the notes after them.", "structure": {"cell": {"a": 5.5, "b": 23.607, "c": 6.16}, "sites": [["Rb", "2a", 0, 0, 0], ["Tl", "4d", 0, 0.2886, 0.4253], ["Sn", "4d", 0, 0.3906, 0.0239], ["Cl", "2b", 0, 0.5, 0.139], ["Cl", "4d", 0, 0.1029, 0.5246], ["Cl", "4d", 0, 0.268, 0.9018], ["Cl", "4d", 0, 0.4159, 0.6275]], "relaxed_in": "r²SCAN+rVV10", "starting_structure": "a calculated one from the Alexandria database"}, "values": {"sites": {"Rb": {"Vzz_1e21_V_per_m2": -2.34, "asymmetry": 0.01, "isotope": "87Rb", "quadrupole_coupling_size_MHz": 7.57, "highest_NQR_line_MHz": 3.78}, "Tl": {"Vzz_1e21_V_per_m2": -7.41, "asymmetry": 0.87}, "Sn": {"Vzz_1e21_V_per_m2": -11.7, "asymmetry": 0.36}, "Cl1": {"Vzz_1e21_V_per_m2": 12.2, "asymmetry": 0.17, "Vzz_axis": "along b", "isotope": "35Cl", "quadrupole_coupling_size_MHz": 24.1, "highest_NQR_line_MHz": 12.1}, "Cl2": {"Vzz_1e21_V_per_m2": 11.3, "asymmetry": 0.05, "Vzz_axis": "along a (towards a neighbouring Sn)", "isotope": "35Cl", "quadrupole_coupling_size_MHz": 22.3, "highest_NQR_line_MHz": 11.2}, "Cl3": {"Vzz_1e21_V_per_m2": 0.9, "asymmetry": 0.38, "Vzz_axis": "towards a neighbouring Sn", "isotope": "35Cl", "quadrupole_coupling_size_MHz": 1.78, "highest_NQR_line_MHz": 0.912}, "Cl4": {"Vzz_1e21_V_per_m2": 11.8, "asymmetry": 0.1, "Vzz_axis": "towards a neighbouring Sn", "isotope": "35Cl", "quadrupole_coupling_size_MHz": 23.3, "highest_NQR_line_MHz": 11.6}}}, "ground_state": {"method": "r²SCAN+rVV10", "program": "dft", "energy_above_hull_meV_per_atom": 73, "magnetic_order": "none"}, "notes_on_the_results": {"notes": ["By Löwdin's projections, Cl1's p orbital along the axis of Vzz holds 1.65 electrons, and the two across it 1.92 each on average; Cl2's p orbital along the axis of Vzz holds 1.67 electrons, and the two across it 1.93 each on average; Cl4's p orbital along the axis of Vzz holds 1.67 electrons, and the two across it 1.91 each on average. These counts move charge from anions to cations, so they compare only between sites with like neighbours, and to about 0.03 electron. In our tests such counts followed large changes of a gradient, but not always those of about 10%.", "Where the asymmetry is near 1, Vzz's sign and axis say little."]}, "run_times": {"this_property": ["r²SCAN+rVV10 single point with electric field gradients (12 atoms, 100 k-points): 75 s on 4 vCPUs (Intel Xeon).", "r²SCAN+rVV10 single point (12 atoms, 100 k-points): 89 s on 4 vCPUs (Intel Xeon).", "Together these used 11 vCPU-minutes."]}}